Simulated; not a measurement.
{"formula": "Rb3PO4", "space_group": "Pnma", "property": "effective masses", "method": {"name": "r²SCAN without spin–orbit coupling or phonons, as the bare bands' conductivity masses, averaged over each edge's carriers at 300 K", "program": "The DFT code and BoltzTraP2 26.3.1", "known_error": "We have no test on bands as narrow as its holes', whose masses depend strongly on the functional, and whose real carriers often hop as small polarons, while in our tests the electrons' masses of 12 semiconductors were 8% off HSE06's."}, "notes": ["A carrier's mass is the harmonic mean over directions.", "The distance to the next band is the least at one k-point, among the states within 0.1 eV of the edge.", "Values are capped at 50 mₑ. A heavier mass is only rough, and the interpolation's noise can make it far too light.", "Coordinates of k are in the reciprocal axes of the conventional cell.", "The remaining notes are on the crystal's structure and ground state.", "The gap in r²SCAN is typically 20 to 30% too narrow, by our tests."], "values": {"electron_mass_mₑ": 0.53, "electron_masses_by_direction_mₑ": {"along c": 0.51, "along a": 0.53, "along b": 0.54}, "electron_density_of_states_mass_mₑ": 0.52, "effective_density_of_conduction_states_at_300_K_per_cm3": 9.4e+18, "conduction_bottom_at": "Γ", "distance_to_the_next_conduction_band_eV": 0.76, "hole_mass_mₑ": 18, "hole_masses_by_direction_mₑ": {"along b": 7.6, "along c": "over 50", "along a": "over 50"}, "hole_density_of_states_mass_mₑ": 18, "effective_density_of_valence_states_at_300_K_per_cm3": 2e+21, "valence_top_at": "near k = (0, 0, 0.2)", "distance_to_the_next_valence_band_eV": 0.0}, "structure": {"cell": {"a": 11.674, "b": 8.439, "c": 6.188}, "sites": [["Rb", "4c", 0.0716, 0.25, 0.1369], ["Rb", "8d", 0.1438, 0.0076, 0.6913], ["P", "4c", 0.3856, 0.25, 0.7805], ["O", "4c", 0.2722, 0.25, 0.9119], ["O", "4c", 0.4875, 0.25, 0.9427], ["O", "8d", 0.1084, 0.5988, 0.1385]], "relaxed_in": "r²SCAN", "starting_structure": "a calculated one from the Materials Project"}, "ground_state": {"method": "r²SCAN", "program": "dft", "energy_above_hull_meV_per_atom": 0, "magnetic_order": "none"}, "notes_on_the_results": {"notes": ["The valence band comes within 0.02 eV of its top at Γ too.", "Holes, whose edge lies at a point near k = (0, 0, 0.2): 7.59 mₑ along b, 65 along c and 66 along a, with a harmonic mean of 18.5. Their band comes within 0.02 eV of that edge at Γ, where the gap counts as direct. Their density-of-states mass, with all bands and valleys, is 18.5 mₑ. At the edge's own wavevector, the next band lies 0.03 eV lower. Among the states within 0.1 eV of the edge, that vertical distance falls to zero."]}, "run_times": {"this_property": ["r²SCAN single point with band energies, 5 runs (32 atoms, 16 k-points): from 14 s (bands at 26 k-points) to 97 s (bands at 320 k-points) on 16 vCPUs (AMD EPYC), summing to 3.8 min.", "r²SCAN single point with band energies, 2 runs (32 atoms, 16 k-points): 16 s (bands at 1 k-point) and 20 s (bands at 4 k-points) on 4 vCPUs (AMD EPYC).", "BoltzTraP2, band interpolation and Boltzmann transport (32 atoms, 14 bands, 247 irreducible k-points): 10 s on 4 vCPUs (AMD EPYC).", "Together these used 64 vCPU-minutes."]}}